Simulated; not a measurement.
{"formula": "Tl2Ag2NpSe4", "space_group": "C2/m", "property": "relaxed structure and formation energy", "method": {"name": "r²SCAN+rVV10", "program": "dft", "known_error": "On compounds of Pa to Cm in our tests, with or without rVV10, it missed over 50 measured formation enthalpies by 0.07 to 0.08 eV per atom and 147 volumes by 2.2% on average."}, "notes": ["A learned potential took the relaxation's first steps, and DFT finished it. No distortion of lower symmetry was looked for, except any that an order of spins or orbitals brings, so the crystal may be unstable against one.", "The values with spin–orbit coupling rest on a further run, with no atom moved and the spins started along c. All the others leave it out. With Pa to Cm we haven't tested the coupling's effect on the formation energy against measurement, and it can differ much between functionals and between programs.", "The hull is built from a list of measured and predicted phases of these elements, in the same method. Most of those were relaxed by a learned potential and then loosely by DFT, which in a few left the potential's cell as it was.", "In our tests the cohesive energies of 22 transition metals missed by 0.4 eV per atom on average, and a compound carries its elements' errors in proportion.", "In our tests the cohesive energies of Th to Cm missed by up to 1 eV per atom.", "Without spin–orbit coupling, which lowers free atoms of Tl, Pb, Bi and Po, the cohesive energy is too high.", "A label such as Se1 counts that element's sites, in the structure's order.", "The formation energy is relative to hcp Tl, fcc Ag, α-Np and trigonal Se.", "Our list of phases has no other structure of this formula, so none was compared.", "A partly filled 5f shell has several states in r²SCAN, and a calculation can end in one that is up to 0.1 eV per atom above the lowest, with another gap and another ranking of the magnetic orders.", "The moments on neptunium are the spins alone, without the orbital moment, which opposes the spin and is usually as large or larger. The real moments on neptunium, and their order, may be quite different, or they may vanish.", "Neptunium has no stable isotope, so this crystal is radioactive.", "With spin–orbit coupling a gap in r²SCAN+rVV10 is usually too narrow, so it needn't be nearer the real one than the gap without.", "r²SCAN+rVV10 can choose the wrong magnetic order, or give one to a crystal that really has none."], "caution": "Some of these results are doubtful; see the notes after them.", "values": {"formation_energy_eV_per_atom": -0.785, "energy_above_hull_meV_per_atom": 0, "cohesive_energy_eV_per_atom": 3.76, "band_gap_eV": 0.77, "gap_is_direct": false, "least_direct_gap_eV": 0.88, "density_g_per_cm3": 8.3, "volume_Å3_per_atom": 26.16, "magnetic_order": "antiferromagnetic", "kind_of_order_is_decided_in_this_method": true, "net_moment_μB_per_formula_unit": 0.0, "formation_energy_with_spin_orbit_eV_per_atom": -0.745, "band_gap_with_spin_orbit_eV": 0.65, "dimensions_of_bonding": 3, "is_polar": false, "nearest_neighbours_Å": {"Ag–Se": 2.61, "Np–Se": 2.85, "Tl–Se": 3.28}, "neighbours": {"Tl": "7 Se at 3.28 to 3.52 Å and 3 Ag (1 at 3.58 and 2 at 3.68 Å)", "Ag": "4 Se (1 at 2.61, 2 at 2.70 and 1 at 2.76 Å), 2 Ag at 2.89 Å, 2 Np at 3.53 Å and 3 Tl (1 at 3.58 and 2 at 3.68 Å) [AgSe₄ tetrahedron, angles 102 to 116°]", "Np": "6 Se (2 at 2.85 and 4 at 2.87 Å) [NpSe₆ octahedron, angles 85 to 95°]", "Se1": "3 Ag (2 at 2.70 and 1 at 2.76 Å), 1 Np at 2.85 Å and 3 Tl (2 at 3.28 and 1 at 3.35 Å)", "Se2": "1 Ag at 2.61 Å, 2 Np at 2.87 Å and 4 Tl (2 at 3.45 and 2 at 3.52 Å)"}, "shortest_distances_of_other_pairs_Å": {"Tl–Tl": 3.88}, "lowest_mixture_of_other_formulas": [{"formula": "Tl4NpSe4", "space_group": "C2/m", "share_of_atoms": 0.5, "formation_energy_eV_per_atom": -0.881, "structure_is_from": "Alexandria"}, {"formula": "Ag2Se", "space_group": "P2_12_12_1", "share_of_atoms": 0.333, "formation_energy_eV_per_atom": -0.125, "structure_is_from": "the Materials Project"}, {"formula": "NpSe2", "space_group": "Pbcm", "share_of_atoms": 0.167, "formation_energy_eV_per_atom": -1.643, "structure_is_by_analogy": true}], "energy_above_that_mixture_meV_per_atom": -29}, "structure": {"cell": {"a": 15.279, "b": 4.206, "c": 7.862, "beta": 111.26}, "sites": [["Tl", "4i", 0.1358, 0, 0.5747], ["Ag", "4i", 0.3177, 0, 0.0173], ["Np", "2a", 0, 0, 0], ["Se", "4i", 0.1964, 0, 0.2058], ["Se", "4i", 0.4925, 0, 0.2425]], "relaxed_in": "r²SCAN+rVV10", "before_relaxation": {"source": "a calculated one from the Alexandria database", "space_group": "C2/m", "cell": {"a": 15.378, "b": 4.244, "c": 7.996, "beta": 110.87}, "sites": [["Tl", "4i", 0.1368, 0, 0.5771], ["Ag", "4i", 0.3201, 0, 0.0193], ["Np", "2a", 0, 0, 0], ["Se", "4i", 0.1954, 0, 0.2024], ["Se", "4i", 0.4952, 0, 0.2381]]}}, "notes_on_the_results": {"notes": ["Through its 7 Se, Tl shares faces with 3 Tl and 1 Np, edges with 4 Tl, 3 Ag and 1 Np, and corners with 7 Ag and 6 Np. Through its 4 Se, Ag shares edges with 3 Tl, 2 Ag and 2 Np, and corners with 7 Tl, 2 Ag (Ag–Se–Ag 102°) and 1 Np. Through its 6 Se, Np shares faces with 2 Tl, edges with 2 Tl, 4 Ag and 2 Np, and corners with 12 Tl and 2 Ag.", "Its gap is called direct or indirect in the zone of the magnetic cell, which is twice as large as the crystal's primitive cell and folds its bands. r²SCAN puts the filled 5f levels of neptunium too high and the empty ones too low, so the real gap may be much wider than r²SCAN's.", "Spin–orbit coupling changes the gap by at most a third, and on average narrows the direct gaps by under a third of the least one, so the bands are taken not to be inverted by it. Its band edges weren't searched for again with spin–orbit coupling, so its gap with that may be too wide."]}, "run_times": {"relaxation_and_ground_state": ["The learned potential PET-OMat, first guess at the structure, which DFT may not use (9 atoms): 11 s on 4 vCPUs (AMD EPYC).", "r²SCAN+rVV10 single point, 2 runs (9 atoms, spin-polarised): 75 s (80 k-points, light settings) and 88 s (48 k-points) on 4 vCPUs (AMD EPYC).", "r²SCAN+rVV10 single point, 9 runs (spin-polarised): from 22 s (9 atoms, 98 k-points, light settings) to 2.7 min (18 atoms, 49 k-points, light settings) on 16 vCPUs, summing to 8.8 min.", "r²SCAN+rVV10 relaxation, 4 runs (spin-polarised): from 84 s (9 atoms, 200 k-points, 2 steps) to 6.0 min (18 atoms, 100 k-points, 2 steps) on 16 vCPUs (AMD EPYC), summing to 16 min.", "r²SCAN+rVV10 single point with band energies, 4 runs (18 atoms, spin-polarised): from 3.5 min (36 k-points, bands at 13 k-points) to 8.2 min (100 k-points, bands at 161 k-points) on 16 vCPUs, summing to 22 min.", "r²SCAN+rVV10+SOC single point with band energies (18 atoms, 36 k-points, bands at 13 k-points): 15 min on 16 vCPUs (Intel Xeon).", "Together these used 17 vCPU-hours."]}}